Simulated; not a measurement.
{"formula": "SrPd3CuB", "space_group": "P6/mmm", "property": "Bader charges", "method": {"name": "r²SCAN, with Bader's analysis of the density", "program": "our DFT code", "known_error": "In our tests on over 100 crystals, our DFT code's and VASP's mean charges of an element differed by 0.01 e in the median, and by about 0.3 e at most, in perchlorates, where our DFT code's match a calculation with all the electrons."}, "notes": ["A Bader charge is not an oxidation state: in a salt it's usually smaller, and in an alloy it also counts how the atoms share the space.", "Our own script averages the atoms' charges, and gives any maximum of the density on a bond between two like atoms of a non-metal or metalloid to those atoms.", "Electrons between the atoms, as in an electride, count as an atom's unless the density has a maximum there."], "values": {"mean_charges_e": {"Sr": 1.39, "Pd": -0.47, "Cu": -0.08, "B": 0.08}, "mean_basin_volumes_Å3": {"Sr": 17.6, "Pd": 18.6, "Cu": 15.3, "B": 7.5}}, "structure": {"cell": {"a": 5.558, "c": 7.2}, "sites": [["Sr", "1a", 0, 0, 0], ["Sr", "1b", 0, 0, 0.5], ["Pd", "6i", 0.5, 0, 0.2956], ["Cu", "2c", "1/3", "2/3", 0], ["B", "2d", "1/3", "2/3", 0.5]], "relaxed_in": "r²SCAN", "starting_structure": "a calculated one, made by putting other elements into a structure from the Materials Project or the Crystallography Open Database and relaxing it with the learned potential PET-OMat"}, "ground_state": {"method": "r²SCAN", "program": "our DFT code", "energy_above_hull_meV_per_atom": 0, "magnetic_order": "none"}, "run_times": {"this_property": ["Our DFT code, r²SCAN single point with Bader charges (12 atoms, 567 k-points): 39 s on 4 vCPUs (AMD EPYC)."]}}